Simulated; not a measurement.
{"formula": "HoFeO3", "space_group": "Pnma", "property": "formation and cohesive energy", "units": {"formation energy": "eV per atom"}, "notes": ["The measured volume is a single paper's, mostly at room temperature, and other papers' can differ from it by 1 or 2%.", "These energies are for 0 K, without zero-point motion, and without spin–orbit coupling unless their method names it.", "The starting structure is a measured one from the Crystallography Open Database, with 20 atoms in the primitive cell.", "Our PAW files hold the 4f electrons of Ho in the core, as those of a trivalent ion, so its 4f moments and levels are left out unless a method treats that shell by name.", "The ground states with a U are in r²SCAN+U (U = 2.5 eV on Fe) and PBE+U (U = 3.5 eV on Fe).", "Each ground state has the lowest of a few collinear magnetic orders, which needn't be the real crystal's.", "A method without structure_from relaxed the crystal itself. Its time sums all of its runs on this crystal, with any search of magnetic orders. A method with structure_from starts from that ground state, whose runs its time leaves out, and so does one with relaxed_again_from, which then relaxes the crystal by its own method. Runs on elements and free atoms, which many crystals share, are mostly left out too. Machines differ, so like runs' times can differ severalfold. K-points are counted before symmetry."], "calculated": {"the local density approximation": [{"method": "LDA", "program": "dft", "notes": ["The ground state's runs didn't search the filling of the open d or f shell, so a state of lower energy, perhaps with a gap, may have been missed.", "Its PAW files were made for PBE, and in tests two programs' LDA formation energies typically differed by 0.01 eV per atom, and by 0.02 in oxides."], "values": {"formation energy": -2.776}, "volume_above_measured_percent": -13.7, "magnetic_order": "ferromagnetic", "vCPU_hours": 9.5, "longest_run": "LDA single point (80 atoms, 128 k-points, spin-polarised): 8.1 min on 16 vCPUs (AMD EPYC)"}], "GGAs": [{"method": "BLYP", "program": "dft", "notes": ["The ground state's runs didn't search the filling of the open d or f shell, so a state of lower energy, perhaps with a gap, may have been missed."], "values": {"formation energy": -2.529}, "volume_above_measured_percent": 4.0, "magnetic_order": "antiferromagnetic", "vCPU_hours": 18, "longest_run": "BLYP single point with band energies (40 atoms, 210 k-points, bands at 66 k-points, spin-polarised): 8.7 min on 16 vCPUs (Intel Xeon)"}, {"method": "PBE", "program": "dft", "values": {"formation energy": -2.432}, "volume_above_measured_percent": 0.9, "magnetic_order": "antiferromagnetic", "vCPU_hours": 5.4, "longest_run": "PBE relaxation (20 atoms, 180 k-points, spin-polarised, 12 steps): 3.7 min on 16 vCPUs (Intel Xeon)"}, {"method": "PBEsol", "program": "dft", "notes": ["Its formation energy is from hcp Ho (space group P6_3/mmc), hcp Fe (space group P6_3/mmc, antiferromagnetic in PBEsol, unlike the real metal; PBEsol puts this form 37 meV per atom lower than bcc Fe) and O₂ molecules."], "values": {"formation energy": -2.511}, "volume_above_measured_percent": -3.4, "magnetic_order": "antiferromagnetic", "vCPU_hours": 10, "longest_run": "PBEsol relaxation (40 atoms, 96 k-points, spin-polarised, 6 steps): 6.2 min on 16 vCPUs (AMD EPYC)"}, {"method": "revPBE", "program": "dft", "values": {"formation energy": -2.288}, "volume_above_measured_percent": 3.2, "magnetic_order": "antiferromagnetic", "vCPU_hours": 5.3, "longest_run": "revPBE relaxation (20 atoms, 180 k-points, spin-polarised, 13 steps): 3.2 min on 16 vCPUs (Intel Xeon)"}, {"method": "RPBE", "program": "dft", "values": {"formation energy": -2.277}, "volume_above_measured_percent": 4.0, "magnetic_order": "antiferromagnetic", "vCPU_hours": 5.5, "longest_run": "RPBE relaxation (20 atoms, 420 k-points, spin-polarised, 5 steps): 3.1 min on 16 vCPUs (Intel Xeon)"}], "GGAs with dispersion forces": [{"method": "PBE+D3", "program": "dft", "values": {"formation energy": -2.503}, "volume_above_measured_percent": -0.9, "magnetic_order": "antiferromagnetic", "vCPU_hours": 8.0, "longest_run": "PBE+D3 relaxation (20 atoms, 200 k-points, spin-polarised, 11 steps): 7.2 min on 16 vCPUs (AMD EPYC)"}, {"method": "revPBE+D3", "program": "dft", "values": {"formation energy": -2.428}, "volume_above_measured_percent": -0.4, "magnetic_order": "antiferromagnetic", "vCPU_hours": 6.2, "longest_run": "revPBE+D3 relaxation (20 atoms, 200 k-points, spin-polarised, 9 steps): 4.7 min on 16 vCPUs (AMD EPYC)"}], "meta-GGAs": [{"method": "r²SCAN", "program": "dft", "values": {}, "volume_above_measured_percent": -1.3, "magnetic_order": "antiferromagnetic", "vCPU_hours": 2.2, "longest_run": "r²SCAN single point (20 atoms, 54 k-points, spin-polarised): 39 s on 4 vCPUs (Intel Xeon)"}, {"method": "r²SCAN+D3", "program": "dft", "values": {"formation energy": -2.885}, "volume_above_measured_percent": -2.1, "magnetic_order": "antiferromagnetic", "vCPU_hours": 2.4, "longest_run": "r²SCAN+D3 single point (20 atoms, 64 k-points, spin-polarised, light settings): 49 s on 4 vCPUs (Intel Xeon)"}, {"method": "r²SCAN+D4", "program": "dft", "values": {"formation energy": -2.895}, "volume_above_measured_percent": -1.9, "magnetic_order": "antiferromagnetic", "vCPU_hours": 2.4, "longest_run": "r²SCAN+D4 relaxation (20 atoms, 90 k-points, spin-polarised, 7 steps): 57 s on 16 vCPUs (AMD EPYC)"}, {"method": "r²SCAN+rVV10", "program": "dft", "values": {}, "volume_above_measured_percent": -2.3, "magnetic_order": "antiferromagnetic", "vCPU_hours": 3.0, "longest_run": "r²SCAN+rVV10 relaxation (20 atoms, 54 k-points, spin-polarised, 7 steps): 1.9 min on 16 vCPUs (AMD EPYC)"}], "functionals with a Hubbard U": [{"method": "PBE+U", "program": "dft", "is_fitted_to_such_measurements": true, "notes": ["The reference energies of O₂, F₂, Cl₂ and each metal with a U, and most values of U, were fitted to measured formation enthalpies, which may have included this crystal's."], "values": {"formation energy": -2.799}, "volume_above_measured_percent": 2.3, "magnetic_order": "antiferromagnetic", "vCPU_hours": 3.6, "longest_run": "PBE+U relaxation (20 atoms, 54 k-points, spin-polarised, 14 steps): 4.6 min on 16 vCPUs (Intel Xeon)"}, {"method": "r²SCAN+U", "program": "dft", "is_fitted_to_such_measurements": true, "notes": ["The reference energies of O₂, F₂, Cl₂ and each metal with a U, and most values of U, were fitted to measured formation enthalpies, which may have included this crystal's."], "values": {}, "volume_above_measured_percent": -0.6, "magnetic_order": "antiferromagnetic", "vCPU_hours": 5.7, "longest_run": "r²SCAN+U relaxation (20 atoms, 54 k-points, spin-polarised, 15 steps): 13 min on 16 vCPUs (AMD EPYC)"}], "hybrid functionals": [{"method": "B3LYP", "program": "dft", "values": {"formation energy": -2.864}, "volume_above_measured_percent": 1.7, "magnetic_order": "antiferromagnetic", "vCPU_hours": 9.7, "longest_run": "B3LYP relaxation (20 atoms, 24 k-points, spin-polarised, 7 steps): 12 min on 16 vCPUs (Intel Xeon)"}, {"method": "HSE06", "program": "dft", "values": {"formation energy": -2.778}, "volume_above_measured_percent": -1.1, "magnetic_order": "antiferromagnetic", "vCPU_hours": 7.3, "longest_run": "HSE06 relaxation (20 atoms, 24 k-points, spin-polarised, 5 steps): 6.3 min on 16 vCPUs (AMD EPYC)"}, {"method": "HSE06+D3", "program": "dft", "values": {"formation energy": -2.854}, "volume_above_measured_percent": -3.1, "magnetic_order": "antiferromagnetic", "vCPU_hours": 9.1, "longest_run": "HSE06+D3 relaxation (20 atoms, 24 k-points, spin-polarised, 5 steps): 6.0 min on 16 vCPUs (AMD EPYC)"}, {"method": "HSEsol", "program": "dft", "values": {"formation energy": -2.865}, "volume_above_measured_percent": -3.6, "magnetic_order": "antiferromagnetic", "vCPU_hours": 8.2, "longest_run": "HSEsol relaxation (20 atoms, 24 k-points, spin-polarised, 5 steps): 6.3 min on 16 vCPUs (AMD EPYC)"}, {"method": "PBE0", "program": "dft", "values": {}, "volume_above_measured_percent": -1.1, "magnetic_order": "antiferromagnetic", "vCPU_hours": 7.6, "longest_run": "PBE0 relaxation (20 atoms, 24 k-points, spin-polarised, 5 steps): 5.2 min on 16 vCPUs (AMD EPYC)"}, {"method": "r²SCAN0", "program": "dft", "values": {"formation energy": -3.066}, "volume_above_measured_percent": -2.4, "magnetic_order": "antiferromagnetic", "vCPU_hours": 9.1, "longest_run": "r²SCAN0 relaxation (20 atoms, 24 k-points, spin-polarised, 6 steps): 9.6 min on 16 vCPUs (Intel Xeon)"}, {"method": "r²SCANh", "program": "dft", "values": {"formation energy": -2.935}, "volume_above_measured_percent": -1.7, "magnetic_order": "antiferromagnetic", "vCPU_hours": 7.4, "longest_run": "r²SCANh relaxation (20 atoms, 24 k-points, spin-polarised, 4 steps): 5.5 min on 16 vCPUs (Intel Xeon)"}]}}